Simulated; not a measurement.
{"formula": "CaY2Te2Se2", "space_group": "P2/m", "property": "lattice thermal conductivity", "of": {"temperature_K": 300}, "method": {"name": "the phonons' Boltzmann equation with three-phonon, four-phonon and isotope scattering, and wave-like tunnelling between branches, on forces from r²SCAN+rVV10", "program": "The DFT code, phono3py 4.13 and FourPhonon 1.3, with our own scripts for the force constants", "known_error": "In our test of r²SCAN near 300 K on 44 crystals that are bonded in three dimensions, it lay typically 13% above single crystals' measured values and 50% above polycrystals', and one in ten was off by a factor of 2."}, "notes": ["The crystal is taken as perfectly ordered, and any mixing of its elements on one kind of site, as in a solid solution, would usually lower the conductivity, and greatly if their masses differ widely.", "The conductivity is a mean over directions, for the perfect lattice as it is at 0 K, whether or not that survives to this temperature.", "The force constants were fitted to the forces in 206 randomly displaced supercells, with Born charges found by perturbation theory with r²SCAN.", "The strongest bonds set the cubic forces' share, which says little of a loosely held atom.", "The carriers' medians are weighted by the heat that each mode carries, and that of the free path needn't be the product of the other two. These medians follow whichever modes still carry the heat, so more scattering can raise them.", "Branches are counted from the lowest at each wavevector.", "The phonons' mesh has 1,683 wavevectors, and a listed mode's share of the heat is that of all its equivalent wavevectors together. The modes nearest Γ also stand for the longer waves that the mesh misses, so their shares, and those of the lowest frequencies, depend on the mesh.", "Tunnelling between branches is in the conductivity, and is left out of the shares of the heat and of the medians.", "An element's sites are numbered in the order in which the structure lists them.", "Wavevectors q are in the reciprocal axes of the conventional cell.", "The values leave out spin–orbit coupling.", "The remaining notes are on the crystal's structure and ground state.", "The gap in r²SCAN+rVV10 is typically 20 to 30% too narrow, by our tests.", "With spin–orbit coupling a gap in r²SCAN+rVV10 is usually too narrow, so it needn't be nearer the real one than the gap without."], "values": {"conductivity_W_per_m_K": 4.3, "conductivity_by_axis_W_per_m_K": {"a": 4.6, "b": 5.3, "c": 3.2}, "principal_conductivities_W_per_m_K": [2.8, 4.7, 5.3], "isotopically_pure_conductivity_W_per_m_K": 4.4, "conductivity_in_100_nm_grains_W_per_m_K": 3.0, "conductivity_by_axis_within_one_100_nm_grain_W_per_m_K": {"a": 3.1, "b": 3.8, "c": 2.1}, "frequency_below_which_heat_is_carried_in_100_nm_grains_cm-1": {"50%": 61, "90%": 146}, "percent_of_heat_by_the_lowest_three_branches_in_100_nm_grains": 57, "lattice_thermal_diffusivity_mm2_per_s": 3.3, "isochoric_heat_capacity_MJ_per_m3_K": 1.28, "heat_carriers": {"median_free_path_nm": 27, "median_speed_km_per_s": 1.8, "median_lifetime_ps": 16, "percent_of_heat_capacity_that_carries_half_the_heat": 3.1}, "frequency_below_which_heat_is_carried_cm-1": {"50%": 49, "90%": 118}, "percent_of_heat_by_frequency_cm-1": {"0 to 20": 17, "20 to 40": 23, "40 to 60": 22, "60 to 80": 14, "80 to 100": 8, "100 to 120": 7, "120 to 140": 2, "140 to 160": 3, "160 to 180": 2, "over 180": 4}, "percent_of_heat_by_branch": {"1": 25, "2": 21, "3": 22, "4": 7, "5": 5, "6": 2, "7 to 21": 19}, "modes_that_carry_the_most_heat": [{"branch": 3, "at": "q = (1/11, 0, 0)", "equivalent_wavevectors": 2, "frequency_cm-1": 18, "speed_km_per_s": 4.1, "lifetime_ps": 160, "percent_of_heat": 2.4}, {"branch": 1, "at": "q = (0, 1/17, 1/9)", "equivalent_wavevectors": 4, "frequency_cm-1": 15, "speed_km_per_s": 2.1, "lifetime_ps": 190, "percent_of_heat": 1.5}, {"branch": 3, "at": "q = (0, 1/17, 0)", "equivalent_wavevectors": 2, "frequency_cm-1": 19, "speed_km_per_s": 4.1, "lifetime_ps": 85, "percent_of_heat": 1.4}, {"branch": 2, "at": "q = (1/11, 0, −1/9)", "equivalent_wavevectors": 2, "frequency_cm-1": 13, "speed_km_per_s": 2.1, "lifetime_ps": 280, "percent_of_heat": 1.3}, {"branch": 1, "at": "q = (0, 1/17, 0)", "equivalent_wavevectors": 2, "frequency_cm-1": 10, "speed_km_per_s": 2.1, "lifetime_ps": 280, "percent_of_heat": 1.2}, {"branch": 3, "at": "q = (0, 0, 1/9)", "equivalent_wavevectors": 2, "frequency_cm-1": 19, "speed_km_per_s": 3.5, "lifetime_ps": 83, "percent_of_heat": 1.1}, {"branch": 1, "at": "q = (1/11, 0, −1/9)", "equivalent_wavevectors": 2, "frequency_cm-1": 12, "speed_km_per_s": 2.0, "lifetime_ps": 270, "percent_of_heat": 1.1}, {"branch": 3, "at": "q = (1/11, 1/17, −1/9)", "equivalent_wavevectors": 4, "frequency_cm-1": 29, "speed_km_per_s": 3.6, "lifetime_ps": 39, "percent_of_heat": 0.8}], "heat_capacity_weighted_anharmonic_linewidth_percent_of_frequency": 1.1, "cubic_forces_at_classical_thermal_displacements_percent_of_harmonic": 19, "four_phonon_percent_of_heat_carrying_phonons_scattering": 7, "tunnelling_percent_of_conductivity": 3}, "structure": {"cell": {"a": 7.185, "b": 4.284, "c": 7.276, "beta": 102.63}, "sites": [["Ca", "1a", 0, 0, 0], ["Y", "1f", 0, 0.5, 0.5], ["Y", "1g", 0.5, 0, 0.5], ["Te", "2n", 0.2821, 0.5, 0.2316], ["Se", "2m", 0.2153, 0, 0.7095]], "relaxed_in": "r²SCAN+rVV10", "starting_structure": "a calculated one, made by putting other elements into a structure from the Materials Project or the Crystallography Open Database and relaxing it with the learned potential PET-OMat"}, "ground_state": {"method": "r²SCAN+rVV10", "program": "dft", "energy_above_hull_meV_per_atom": 23, "magnetic_order": "none"}, "notes_on_the_results": {"notes": ["The direction of the lowest principal value lies 14° from the normal to a and b.", "The conductivity would be 8% higher without four-phonon scattering, and unchanged in the relaxation-time approximation.", "Our own correction for the longest sound waves, which phono3py's mesh samples poorly, gives 7% of the conductivity.", "The grains' walls are taken to scatter every phonon. The conductivity in grains includes 0.11 W/(m K) of tunnelling, which was calculated again with the walls' scattering added to the modes' widths. The values by axis within one grain include tunnelling.", "By the fitted force constants, the lowest optical mode at Γ is 64 cm⁻¹, with 35% of its kinetic energy on Y (22% on Y1 and 13% on Y2), 35% on Se and 25% on Te; and the lowest mode of the waves that double the cell, at q = (1/2, 0, 1/2), is 32 cm⁻¹, with 54% of its kinetic energy on Te, 26% on Y (26% on Y2) and 12% on Ca. Under 40 cm⁻¹ the fit can be off by tens of cm⁻¹, and can hide a weak instability. A mode can be low because its atoms are heavy, so these shares needn't show which atom is held most loosely.", "A separate calculation of its harmonic spectrum, by frozen waves, found no imaginary mode at its own wavevectors."]}, "run_times": {"this_property": ["Drawing of randomly displaced supercells: 1 s on 4 vCPUs (AMD EPYC).", "r²SCAN+rVV10 single point, 148 runs: from 8 s (28 atoms, 2×2×2 k-mesh) to 34 s (35 atoms, 2×2×2 k-mesh) on 16 vCPUs, summing to 29 min.", "r²SCAN+rVV10 single point, 62 runs: from 15 s (21 atoms, 8 k-points) to 26 s (21 atoms, 12 k-points) on 4 vCPUs (AMD EPYC), summing to 22 min.", "r²SCAN DFPT permittivity and Born charges with their ground state (7 atoms, 120 k-points, further k-points of its own for the field's response): 34 s on 16 vCPUs (AMD EPYC).", "phono3py and FourPhonon, phonon Boltzmann transport with three-phonon scattering and randomly sampled four-phonon processes, after a fit of force constants to given forces (7 atoms, 1,683 three-phonon q-points): 6.0 min on 16 vCPUs (Intel Xeon).", "Together these used 11 vCPU-hours."]}}